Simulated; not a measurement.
{"formula": "Rb2CuFeSe4", "space_group": "Fddd", "property": "magnetic ground state among collinear orders", "method": {"name": "r²SCAN+rVV10", "program": "dft", "known_error": "On metals of V to Ni other than oxides and halides in our tests, it told rightly whether a magnet has a net moment or is an antiferromagnet in 82 of 96, made strong magnets' net moments 14% too large on average, and gave moments to 13 of 22 that have no magnetic order. Its competing phases and elements may have used any of our builds. Put on one zero, their energies agreed within 0.13 meV per atom in nine of ten, but about one magnetic run in fifty ended in another state."}, "notes": ["The moments are spins alone, and a site's is that within a sphere whose radius is about 0.4 of its atom's shortest bond.", "The polarisation is averaged over about 0.1 eV.", "Without a U, r²SCAN+rVV10 can turn an insulating sulfide or selenide with moments into a metal, as r²SCAN did GaV₄S₈ in our tests, though most such metals had no gap in HSE06 either.", "r²SCAN+rVV10 can give a metal moments that are too large, or that the real one lacks, and can choose the wrong order."], "caution": "Some of these results are doubtful; see the notes after them.", "structure": {"origin_choice": 2, "cell": {"a": 5.694, "b": 13.43, "c": 22.968}, "sites": [["Rb", "16g", 0.125, 0.125, 0.4415], ["Cu", "8a", 0.125, 0.125, 0.125], ["Fe", "8b", 0.125, 0.125, 0.625], ["Se", "32h", 0.1149, 0.2785, 0.9336]], "relaxed_in": "r²SCAN+rVV10", "starting_structure": "a calculated one from the Alexandria database"}, "values": {"magnetic_order": "ferromagnetic", "kind_of_order_is_decided_in_this_method": true, "net_moment_μB_per_formula_unit": 3.0, "magnetisation_T": 0.16, "site_moments_μB": {"Cu": -0.11, "Fe": 2.97}, "spin_polarisation_at_fermi_level_percent": 100, "whole_band_gap_of_the_insulating_spin_eV": 1.13, "list_of_orders": [{"order": "parallel spins", "energy_meV_per_magnetic_atom": 0}, {"order": "spins opposed in none of the Fe–Fe pairs at 5.69 Å, 1/4 at 6.80 Å and half at 7.29 Å", "energy_meV_per_magnetic_atom": 51}, {"order": "spins opposed in none of the Fe–Fe pairs at 5.69 Å, half at 6.80 Å and none at 7.29 Å", "energy_meV_per_magnetic_atom": 64}, {"order": "spins opposed in all of the Fe–Fe pairs at 5.69 Å, 3/4 at 6.80 Å and half at 7.29 Å", "energy_meV_per_magnetic_atom": 77}]}, "ground_state": {"method": "r²SCAN+rVV10", "program": "dft", "energy_above_hull_meV_per_atom": 71}, "notes_on_the_results": {"notes": ["By their coarse meshes of k-points, the list's energies can be several meV off.", "This is the lowest state found from eight collinear starts. The list's distances and energies, per Fe, are from rougher runs with fewer k-points, on the structure relaxed from parallel spins. With the two compared states relaxed and with the full k-points, the best other state (spins opposed in none of the pairs at 5.69 Å, half at 6.80 Å and none at 7.29 Å) lies 47 meV per Fe higher. The list leaves out further states, from +131 up.", "It is a half-metal, with its gap in the minority spin."]}}